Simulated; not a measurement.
{"formula": "CeC2", "space_group": "I4/mmm", "property": "orbital make-up of the electronic states", "method": {"name": "r²SCAN, with Löwdin's projections of the states", "program": "our DFT code", "known_error": "In our tests on 61 crystals, our DFT code and VASP agreed within 0.05 eV on a centre and 1 point on a share nine times in ten, but another choice of orbitals often changes a share by 10 to 60% of itself, and typically moves a centre by 0.1 eV, or by 0.3 for an early metal's d and 0.7 for a metal's p."}, "notes": ["Our DFT code projects the states on free atoms' orbitals, made orthogonal by Löwdin's method, and our own script averages over energy, so counts and shares are approximate.", "A shell's centre is the mean energy of the middle 80% of its filled states, over all its element's atoms, and its marks are the means around their 10% and 90% points. Its count includes its share of the bonds, so a formally empty shell has one too.", "Energies are from the Fermi level, and states are counted down to −12 eV, or −17 for Ce 5d and C 2p. A shell may have gaps between its marks, so its centre is a mean and needn't be a level. Weight in a distant band can pull a mark far out, and the centre too.", "Densities of states are of both spins, and are converged to about 5%, except beside narrow peaks and in dips. Those at the Fermi level are averaged over about 0.1 eV, so beside a steep edge they take in its tail.", "The rest of the states lies in shells that aren't named, such as most elements' outer s, or in no orbital, as between the atoms. Most metals' empty p shells aren't projected on, so their neighbours' counts and shares take in part of that weight.", "The d shell of Ce is wide enough to take in part of the neighbours' states, so its weight in the filled states and at the Fermi level can be too high.", "These states are calculated without spin–orbit coupling, which would split Ce 4f.", "The remaining notes are on the crystal's structure and ground state.", "r²SCAN leaves the 4f electron of trivalent Ce at the Fermi level, which can make an insulator a metal. A partly filled 4f shell has several states in r²SCAN, and a calculation can end in one that is up to 0.1 eV per atom above the lowest.", "r²SCAN can give a metal moments that are too large, or that the real one lacks, and can choose the wrong order."], "values": {"filled_shells": {"Ce 5d": {"electrons_per_atom": 1.9, "centre_eV": -3.74, "lower_mark_eV": -8.9, "upper_mark_eV": -0.4}, "Ce 4f": {"electrons_per_atom": 1.1, "centre_eV": -0.62, "lower_mark_eV": -3.4, "upper_mark_eV": -0.1}, "C 2p": {"electrons_per_atom": 2.9, "centre_eV": -4.36, "lower_mark_eV": -9.2, "upper_mark_eV": -2.1}}, "states_at_the_fermi_level_per_eV_per_atom": 0.66, "mean_states_per_eV_per_atom_in_ranges_from_the_fermi_level": {"−1.5 to 0 eV": 0.4, "−0.3 to 0 eV": 0.68, "0 to 0.3 eV": 0.82, "0 to 1.5 eV": 2.31}, "shares_at_the_fermi_level_percent": {"Ce 4f": 62, "Ce 5d": 22, "C 2p": 14, "the rest": 2}, "states_at_the_fermi_level_per_eV_per_atom_of_its_element": {"Ce 5d": 0.44, "Ce 4f": 1.22, "C 2p": 0.14}}, "structure": {"cell": {"a": 3.812, "c": 6.394}, "sites": [["Ce", "2a", 0, 0, 0], ["C", "4e", 0, 0, 0.3984]], "relaxed_in": "r²SCAN", "starting_structure": "a measured one from the Crystallography Open Database"}, "ground_state": {"method": "r²SCAN", "program": "our DFT code", "energy_above_hull_meV_per_atom": 0, "magnetic_order": "antiferromagnetic"}, "notes_on_the_results": {"notes": ["Within 1.5 eV of the Fermi level the density of states, per eV and atom and averaged over about 0.1 eV, is highest (4.34) at +1.30 eV. Within 1.5 eV of the Fermi level it is lowest (0.12) at the lower end of that range."]}, "run_times": {"this_property": ["Our DFT code, r²SCAN single point with density of states (6 atoms, 486 k-points, 3,179-point k-mesh for the density of states, spin-polarised): 13 s on 16 vCPUs (AMD EPYC)."]}}